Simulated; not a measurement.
{"formula": "Mo2GeB", "space_group": "P6_3/mmc", "property": "electric field gradients and quadrupole couplings", "method": {"name": "r²SCAN", "program": "dft", "known_error": "In our tests on 74 crystals, 83 quadrupole couplings of various elements lay typically 10% from the measured ones, and within 25% four times in five, though small ones can be far off."}, "notes": ["The gradients are for atoms at rest. Vzz is the tensor's principal value of largest size. A coupling is the size of eQVzz/h, for the isotope's tabulated quadrupole moment Q (Stone, IAEA, INDC(NDS)-0833, 2021)."], "caution": "Some of these results are doubtful; see the notes after them.", "values": {"sites": {"Mo": {"Vzz_1e21_V_per_m2": 1.54, "asymmetry": 0.0, "isotope": "95Mo", "quadrupole_coupling_size_MHz": 0.819, "highest_NQR_line_MHz": 0.246}, "Ge": {"Vzz_1e21_V_per_m2": -10.2, "asymmetry": 0.0, "isotope": "73Ge", "quadrupole_coupling_size_MHz": 48.4, "highest_NQR_line_MHz": 8.07}, "B": {"Vzz_1e21_V_per_m2": 0.0}}}, "structure": {"cell": {"a": 3.223, "c": 12.037}, "sites": [["Mo", "4f", "1/3", "2/3", 0.5966], ["Ge", "2c", "1/3", "2/3", 0.25], ["B", "2a", 0, 0, 0]], "relaxed_in": "r²SCAN", "starting_structure": "a calculated one from the Open Quantum Materials Database"}, "ground_state": {"method": "r²SCAN", "program": "dft", "energy_above_hull_meV_per_atom": 98, "magnetic_order": "none"}, "notes_on_the_results": {"notes": ["At B, Vzz is under 0.005 in size, and is counted as zero.", "At Mo and Ge, a coarser mesh of k-points may change the gradient by up to a quarter, or by 0.04 × 10²¹ V/m² where it is small."]}, "run_times": {"this_property": ["r²SCAN single point with electric field gradients (8 atoms, 4,375 k-points): 9 s on 16 vCPUs (AMD EPYC).", "r²SCAN single point with electric field gradients (8 atoms, 2,400 k-points): 15 s on 4 vCPUs (AMD EPYC).", "Together these used 3.4 vCPU-minutes."]}}